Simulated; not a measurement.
{"formula": "RbCu2H3Se2O10", "space_group": "C2/m", "property": "a calculation that gave no result", "of": {"calculation": "magnetocrystalline anisotropy", "settings": {"functional": "r2SCAN", "self-consistent": false}}, "method": {"name": "magnetocrystalline anisotropy, for the crystal as relaxed in r²SCAN+U (U = 3 eV on Cu)", "program": "dft"}, "notes": ["The remaining notes are on the crystal's structure and ground state.", "In our tests on ten oxides and oxychlorides of divalent Cu, the gap in r²SCAN with a U missed measured ones by 0.4 eV on average, and was from 1.0 too narrow to 0.4 too wide.", "r²SCAN+U can choose the wrong magnetic order, or give one to a crystal that really has none."], "caution": "The crystal's structure or ground state is in some doubt; see the notes after the results.", "structure": {"cell": {"a": 9.136, "b": 6.482, "c": 8.059, "beta": 115.81}, "sites": [["Rb", "2a", 0, 0, 0], ["Cu", "4f", 0.25, 0.25, 0.5], ["H", "2c", 0, 0, 0.5], ["H", "4i", 0.1895, 0, 0.6993], ["Se", "4i", 0.4308, 0, 0.2235], ["O", "4i", 0.1486, 0, 0.566], ["O", "4i", 0.3161, 0, 0.3349], ["O", "4i", 0.3212, 0, 1.0025], ["O", "8j", 0.0465, 0.2893, 0.2826]], "relaxed_in": "r²SCAN+U (U = 3 eV on Cu)", "starting_structure": "a calculated one from the Materials Project"}, "ground_state": {"method": "r²SCAN+U", "program": "dft", "energy_above_hull_meV_per_atom": 0, "magnetic_order": "ferromagnetic", "kind_of_order_is_decided_in_this_method": false}, "notes_on_the_results": {"notes": ["The anisotropy is not settled, since second variation couldn't be solved, and self-consistent runs alone aren't made for an order of so low a symmetry. The finest k-mesh has 48 points, with a smearing of 0.05 eV.", "The remaining notes are on the crystal's structure and ground state.", "The magnetic order is undecided, since the lowest states are too close to rank with confidence.", "The gap depends on the order: in r²SCAN+U and on the same k-points, another state, with opposed spins and no net moment, has a gap that is 0.26 eV wider."]}, "run_times": {"this_calculation": ["r²SCAN single point with force-theorem magnetic anisotropy, stopped by an error (18 atoms, 48 k-points, spin-polarised): 20 s on 16 vCPUs (Intel Xeon).", "r²SCAN single point (18 atoms, 48 k-points, spin-polarised): 60 s on 4 vCPUs (Intel Xeon).", "pymatgen, Ewald sums of magnetic dipoles: 1 s on 4 vCPUs (AMD EPYC).", "Together these used 9.4 vCPU-minutes."]}}